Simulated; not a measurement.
{"material": "amorphous P₂Zr₂O₉ on 4H-SiC", "family": "amorphous insulators on GaN and silicon carbide", "design": {"channel": "4H-SiC", "host": "P", "guest": "Zr", "share": 0.5, "nitrogen": 0}, "what": "one periodic stack of amorphous P₂Zr₂O₉ and 4H-SiC(0001), with two interfaces", "formula": "Zr16C120H24O84P16Si120", "method": "Quenched from the melt with the learned potential PET-MAD, and partly relaxed in r²SCAN with the channel's inner planes held. The barriers use this stack's line-up, HSE06 edges for the channel, and dielectric-dependent PBE0 edges for the vibrating glass. The channel is two mirrored halves, whose backs are capped with hydrogen and face each other across a gap.", "check_against_measurements": {"summary": "Barriers for holes were compared with 18 photoemission values from three groups, mostly of simple oxides on GaN. A change of insulator within one group's values was 0.63 eV off, against 1.03 eV for predicting no change, but among the metal oxides alone it was hardly better than predicting no change. Barriers for electrons failed the same check (1.6 eV off, no better than no change), and oxynitrides, the interface's own dipole and the other properties are unchecked.", "properties": {"barrier for holes": {"bar": "missed, with an error in a change of 0.63 eV, where 0.5 was allowed and predicting no change gives 1.03", "least_change_taken_as_resolved": "0.65 eV"}}, "failed": {"barrier for electrons": "an error in a change of 1.63 eV, against a bar of 0.50 and 1.60 for predicting no change"}}, "known_limit": "Against 12 measured cases on GaN and SiC, ten of this method's conduction edges were within about 0.8 eV, as often high as low. MgO's was about 3 eV too low, and that of an oxide of Al and Ti 1.5 eV too high. So a change in the barrier for electrons between insulators was no better than predicting none.", "caveats": ["By our own rule, a cell is partly crystallised if its cations' strongest Bragg peak is over half a perfect crystal's. Glassy ones have 0.15 to 0.4 of it, and some lie between.", "The hybrid's gaps of these glasses can miss those of real films by about 2 eV either way. Silica's is 9.9 eV against a measured 8.9 (Afanas'ev and Stesmans, 2000), and MgO's barriers on GaN are 2.3 eV for holes and 0.1 for electrons, against a measured 1.2 and 2.8 (Supardan and colleagues, 2019)."], "quench_ps": 13.8, "partly_crystallised": false, "strongest_bragg_peak_of_the_cations": 0.26, "barriers_ev": {"electrons": 1.692, "holes": 2.783}, "r2scan_gap_at_one_k_point_ev": 1.987, "largest_force_left_ev_angstrom": 0.139, "structure_from_learned_potential": {"lattice_angstrom": [[9.228, 5.328, 0.0], [-9.228, 5.328, 0.0], [0.0, 0.0, 47.464]], "sites_fractional": [["Si", 0.9964, 0.497, 0.5781], ["Si", 0.1664, 0.838, 0.5769], ["Si", 0.0016, 0.0006, 0.5757], ["Si", 0.1739, 0.3327, 0.5801], ["Si", 0.3385, 0.6693, 0.5765], ["Si", 0.3357, 0.1676, 0.5782], ["Si", 0.5005, 0.5056, 0.5766], ["Si", 0.6631, 0.834, 0.576], ["Si", 0.4999, 0.9998, 0.5796], ["Si", 0.6667, 0.3337, 0.5753], ["Si", 0.8361, 0.6702, 0.5748], ["Si", 0.8307, 0.1734, 0.5782], ["C", 0.1665, 0.6672, 0.5667], ["C", 0.3331, 0.0006, 0.5644], ["C", 0.1676, 0.1663, 0.5643], ["C", 0.3335, 0.5007, 0.5637], ["C", 0.4999, 0.834, 0.5628], ["C", 0.5013, 0.3381, 0.5646], ["C", 0.6684, 0.6691, 0.5635], ["C", 0.8326, 0.0039, 0.5661], ["C", 0.6661, 0.1678, 0.5633], ["C", 0.8348, 0.5023, 0.5634], ["C", 0.0009, 0.8351, 0.5621], ["C", 0.0036, 0.3342, 0.5655], ["Si", 0.1666, 0.6666, 0.5249], ["Si", 0.3333, 0.0001, 0.5248], ["Si", 0.167, 0.1667, 0.5246], ["Si", 0.3331, 0.4997, 0.5243], ["Si", 0.4999, 0.8336, 0.524], ["Si", 0.4999, 0.3341, 0.5244], ["Si", 0.6664, 0.6667, 0.5238], ["Si", 0.8329, 0.0013, 0.5247], ["Si", 0.6663, 0.1663, 0.5242], ["Si", 0.8338, 0.5001, 0.5238], ["Si", 0.0008, 0.8341, 0.5233], ["Si", 0.0009, 0.3334, 0.5251], ["C", 0.1667, 0.5, 0.5112], ["C", 0.3333, 0.8333, 0.5112], ["C", 0.1667, 1.0, 0.5112], ["C", 0.3333, 0.3333, 0.5112], ["C", 0.5, 0.6667, 0.5112], ["C", 0.5, 0.1667, 0.5112], ["C", 0.6667, 0.5, 0.5112], ["C", 0.8333, 0.8333, 0.5112], ["C", 0.6667, 1.0, 0.5112], ["C", 0.8333, 0.3333, 0.5112], ["C", 0.0, 0.6667, 0.5112], ["C", 0.0, 0.1667, 0.5112], ["Si", 0.1667, 0.5, 0.4713], ["Si", 0.3333, 0.8333, 0.4713], ["Si", 0.1667, 1.0, 0.4713], ["Si", 0.3333, 0.3333, 0.4713], ["Si", 0.5, 0.6667, 0.4713], ["Si", 0.5, 0.1667, 0.4713], ["Si", 0.6667, 0.5, 0.4713], ["Si", 0.8333, 0.8333, 0.4713], ["Si", 0.6667, 1.0, 0.4713], ["Si", 0.8333, 0.3333, 0.4713], ["Si", 0.0, 0.6667, 0.4713], ["Si", 0.0, 0.1667, 0.4713], ["C", 0.1667, 0.6667, 0.458], ["C", 0.3333, 0.0, 0.458], ["C", 0.1667, 0.1667, 0.458], ["C", 0.3333, 0.5, 0.458], ["C", 0.5, 0.8333, 0.458], ["C", 0.5, 0.3333, 0.458], ["C", 0.6667, 0.6667, 0.458], ["C", 0.8333, 0.0, 0.458], ["C", 0.6667, 0.1667, 0.458], ["C", 0.8333, 0.5, 0.458], ["C", 0.0, 0.8333, 0.458], ["C", 0.0, 0.3333, 0.458], ["Si", 0.1667, 0.6667, 0.4182], ["Si", 0.3333, 0.0, 0.4182], ["Si", 0.1667, 0.1667, 0.4182], ["Si", 0.3333, 0.5, 0.4182], ["Si", 0.5, 0.8333, 0.4182], ["Si", 0.5, 0.3333, 0.4182], ["Si", 0.6667, 0.6667, 0.4182], ["Si", 0.8333, 0.0, 0.4182], ["Si", 0.6667, 0.1667, 0.4182], ["Si", 0.8333, 0.5, 0.4182], ["Si", 0.0, 0.8333, 0.4182], ["Si", 0.0, 0.3333, 0.4182], ["C", 1.0, 0.5, 0.4051], ["C", 0.1667, 0.8333, 0.4051], ["C", 0.0, 0.0, 0.4051], ["C", 0.1667, 0.3333, 0.4051], ["C", 0.3333, 0.6667, 0.4051], ["C", 0.3333, 0.1667, 0.4051], ["C", 0.5, 0.5, 0.4051], ["C", 0.6667, 0.8333, 0.4051], ["C", 0.5, 1.0, 0.4051], ["C", 0.6667, 0.3333, 0.4051], ["C", 0.8333, 0.6667, 0.4051], ["C", 0.8333, 0.1667, 0.4051], ["Si", 1.0, 0.5, 0.3652], ["Si", 0.1667, 0.8333, 0.3652], ["Si", 0.0, 0.0, 0.3652], ["Si", 0.1667, 0.3333, 0.3652], ["Si", 0.3333, 0.6667, 0.3652], ["Si", 0.3333, 0.1667, 0.3652], ["Si", 0.5, 0.5, 0.3652], ["Si", 0.6667, 0.8333, 0.3652], ["Si", 0.5, 1.0, 0.3652], ["Si", 0.6667, 0.3333, 0.3652], ["Si", 0.8333, 0.6667, 0.3652], ["Si", 0.8333, 0.1667, 0.3652], ["C", 0.1667, 0.6667, 0.3519], ["C", 0.3333, 0.0, 0.3519], ["C", 0.1667, 0.1667, 0.3519], ["C", 0.3333, 0.5, 0.3519], ["C", 0.5, 0.8333, 0.3519], ["C", 0.5, 0.3333, 0.3519], ["C", 0.6667, 0.6667, 0.3519], ["C", 0.8333, 0.0, 0.3519], ["C", 0.6667, 0.1667, 0.3519], ["C", 0.8333, 0.5, 0.3519], ["C", 0.0, 0.8333, 0.3519], ["C", 0.0, 0.3333, 0.3519], ["H", 0.1667, 0.6667, 0.3293], ["H", 0.3333, 0.0, 0.3293], ["H", 0.1667, 0.1667, 0.3293], ["H", 0.3333, 0.5, 0.3293], ["H", 0.5, 0.8333, 0.3293], ["H", 0.5, 0.3333, 0.3293], ["H", 0.6667, 0.6667, 0.3293], ["H", 0.8333, 0.0, 0.3293], ["H", 0.6667, 0.1667, 0.3293], ["H", 0.8333, 0.5, 0.3293], ["H", 0.0, 0.8333, 0.3293], ["H", 0.0, 0.3333, 0.3293], ["Si", 0.0029, 0.5049, 0.0003], ["Si", 0.1682, 0.8378, 0.0001], ["Si", 0.0003, 0.0048, 0.9996], ["Si", 0.1683, 0.3416, 0.0007], ["Si", 0.3364, 0.6723, 0.0003], ["Si", 0.3332, 0.1713, 0.0006], ["Si", 0.5046, 0.505, 0.9992], ["Si", 0.6657, 0.8378, 0.9999], ["Si", 0.5029, 0.0058, 0.9998], ["Si", 0.6669, 0.3367, 0.9998], ["Si", 0.8361, 0.6696, 0.9994], ["Si", 0.8352, 0.171, 0.0001], ["C", 0.1683, 0.6706, 0.0135], ["C", 0.335, 0.0038, 0.013], ["C", 0.166, 0.1712, 0.0128], ["C", 0.3378, 0.5057, 0.0128], ["C", 0.5005, 0.8384, 0.0134], ["C", 0.5011, 0.3372, 0.0134], ["C", 0.6696, 0.6721, 0.0127], ["C", 0.8342, 0.0036, 0.0129], ["C", 0.6685, 0.1708, 0.0131], ["C", 0.8348, 0.5024, 0.013], ["C", 0.0015, 0.8382, 0.0125], ["C", 0.9998, 0.3371, 0.0137], ["Si", 0.1669, 0.6672, 0.0531], ["Si", 0.3338, 0.0004, 0.0529], ["Si", 0.1662, 0.1672, 0.0529], ["Si", 0.3345, 0.5011, 0.0528], ["Si", 0.4999, 0.8342, 0.0531], ["Si", 0.5003, 0.3342, 0.053], ["Si", 0.6671, 0.6675, 0.0526], ["Si", 0.8336, 0.0005, 0.0529], ["Si", 0.667, 0.1674, 0.0529], ["Si", 0.8334, 0.5001, 0.0528], ["Si", 0.0, 0.8342, 0.0527], ["Si", 0.9995, 0.3339, 0.0532], ["C", 0.1667, 0.5, 0.0662], ["C", 0.3333, 0.8333, 0.0662], ["C", 0.1667, 1.0, 0.0662], ["C", 0.3333, 0.3333, 0.0662], ["C", 0.5, 0.6667, 0.0662], ["C", 0.5, 0.1667, 0.0662], ["C", 0.6667, 0.5, 0.0662], ["C", 0.8333, 0.8333, 0.0662], ["C", 0.6667, 1.0, 0.0662], ["C", 0.8333, 0.3333, 0.0662], ["C", 0.0, 0.6667, 0.0662], ["C", 0.0, 0.1667, 0.0662], ["Si", 0.1667, 0.5, 0.1061], ["Si", 0.3333, 0.8333, 0.1061], ["Si", 0.1667, 1.0, 0.1061], ["Si", 0.3333, 0.3333, 0.1061], ["Si", 0.5, 0.6667, 0.1061], ["Si", 0.5, 0.1667, 0.1061], ["Si", 0.6667, 0.5, 0.1061], ["Si", 0.8333, 0.8333, 0.1061], ["Si", 0.6667, 1.0, 0.1061], ["Si", 0.8333, 0.3333, 0.1061], ["Si", 0.0, 0.6667, 0.1061], ["Si", 0.0, 0.1667, 0.1061], ["C", 0.1667, 0.6667, 0.1194], ["C", 0.3333, 0.0, 0.1194], ["C", 0.1667, 0.1667, 0.1194], ["C", 0.3333, 0.5, 0.1194], ["C", 0.5, 0.8333, 0.1194], ["C", 0.5, 0.3333, 0.1194], ["C", 0.6667, 0.6667, 0.1194], ["C", 0.8333, 0.0, 0.1194], ["C", 0.6667, 0.1667, 0.1194], ["C", 0.8333, 0.5, 0.1194], ["C", 0.0, 0.8333, 0.1194], ["C", 0.0, 0.3333, 0.1194], ["Si", 0.1667, 0.6667, 0.1592], ["Si", 0.3333, 0.0, 0.1592], ["Si", 0.1667, 0.1667, 0.1592], ["Si", 0.3333, 0.5, 0.1592], ["Si", 0.5, 0.8333, 0.1592], ["Si", 0.5, 0.3333, 0.1592], ["Si", 0.6667, 0.6667, 0.1592], ["Si", 0.8333, 0.0, 0.1592], ["Si", 0.6667, 0.1667, 0.1592], ["Si", 0.8333, 0.5, 0.1592], ["Si", 0.0, 0.8333, 0.1592], ["Si", 0.0, 0.3333, 0.1592], ["C", 1.0, 0.5, 0.1723], ["C", 0.1667, 0.8333, 0.1723], ["C", 0.0, 0.0, 0.1723], ["C", 0.1667, 0.3333, 0.1723], ["C", 0.3333, 0.6667, 0.1723], ["C", 0.3333, 0.1667, 0.1723], ["C", 0.5, 0.5, 0.1723], ["C", 0.6667, 0.8333, 0.1723], ["C", 0.5, 1.0, 0.1723], ["C", 0.6667, 0.3333, 0.1723], ["C", 0.8333, 0.6667, 0.1723], ["C", 0.8333, 0.1667, 0.1723], ["Si", 1.0, 0.5, 0.2122], ["Si", 0.1667, 0.8333, 0.2122], ["Si", 0.0, 0.0, 0.2122], ["Si", 0.1667, 0.3333, 0.2122], ["Si", 0.3333, 0.6667, 0.2122], ["Si", 0.3333, 0.1667, 0.2122], ["Si", 0.5, 0.5, 0.2122], ["Si", 0.6667, 0.8333, 0.2122], ["Si", 0.5, 1.0, 0.2122], ["Si", 0.6667, 0.3333, 0.2122], ["Si", 0.8333, 0.6667, 0.2122], ["Si", 0.8333, 0.1667, 0.2122], ["C", 0.1667, 0.6667, 0.2255], ["C", 0.3333, 0.0, 0.2255], ["C", 0.1667, 0.1667, 0.2255], ["C", 0.3333, 0.5, 0.2255], ["C", 0.5, 0.8333, 0.2255], ["C", 0.5, 0.3333, 0.2255], ["C", 0.6667, 0.6667, 0.2255], ["C", 0.8333, 0.0, 0.2255], ["C", 0.6667, 0.1667, 0.2255], ["C", 0.8333, 0.5, 0.2255], ["C", 0.0, 0.8333, 0.2255], ["C", 0.0, 0.3333, 0.2255], ["H", 0.1667, 0.6667, 0.248], ["H", 0.3333, 0.0, 0.248], ["H", 0.1667, 0.1667, 0.248], ["H", 0.3333, 0.5, 0.248], ["H", 0.5, 0.8333, 0.248], ["H", 0.5, 0.3333, 0.248], ["H", 0.6667, 0.6667, 0.248], ["H", 0.8333, 0.0, 0.248], ["H", 0.6667, 0.1667, 0.248], ["H", 0.8333, 0.5, 0.248], ["H", 0.0, 0.8333, 0.248], ["H", 0.0, 0.3333, 0.248], ["O", 0.1467, 0.1903, 0.8235], ["O", 0.2747, 0.8073, 0.9013], ["P", 0.8166, 0.3372, 0.6254], ["Zr", 0.4678, 0.171, 0.9386], ["Zr", 0.953, 0.0583, 0.7547], ["O", 0.668, 0.252, 0.8689], ["O", 0.6556, 0.3357, 0.965], ["O", 0.6446, 0.2944, 0.7152], ["O", 0.1534, 0.8329, 0.6939], ["O", 0.399, 0.0136, 0.8624], ["O", 0.8389, 0.1735, 0.965], ["O", 0.0726, 0.641, 0.7304], ["O", 0.9997, 0.086, 0.8732], ["O", 0.709, 0.6767, 0.9104], ["O", 0.1684, 0.8312, 0.9655], ["Zr", 0.0397, 0.2501, 0.8508], ["O", 0.8566, 0.6937, 0.6099], ["O", 0.8018, 0.096, 0.7794], ["Zr", 0.9521, 0.8854, 0.8748], ["O", 0.4538, 0.3638, 0.8489], ["O", 0.7953, 0.3412, 0.6559], ["O", 0.5131, 0.025, 0.9106], ["O", 0.5887, 0.7413, 0.7088], ["Zr", 0.0111, 0.3354, 0.9397], ["P", 0.7497, 0.7918, 0.7124], ["O", 0.3505, 0.1825, 0.6114], ["O", 0.9982, 0.2404, 0.7321], ["O", 0.6157, 0.1242, 0.811], ["O", 0.9741, 0.8257, 0.6537], ["P", 0.3687, 0.9713, 0.8935], ["P", 0.5046, 0.6792, 0.6245], ["O", 0.843, 0.1443, 0.8304], ["O", 0.3638, 0.1389, 0.7173], ["P", 0.9905, 0.8314, 0.6229], ["O", 0.0182, 0.5111, 0.9651], ["O", 0.1986, 0.1287, 0.666], ["O", 0.3076, 0.0573, 0.908], ["O", 0.9976, 0.0062, 0.9645], ["P", 0.9895, 0.0308, 0.9324], ["O", 0.1734, 0.2556, 0.7649], ["Zr", 0.6738, 0.518, 0.9393], ["O", 0.48, 0.2584, 0.7591], ["P", 0.0988, 0.6699, 0.6982], ["O", 0.9234, 0.5868, 0.789], ["O", 0.8268, 0.2048, 0.6131], ["O", 0.9936, 0.9693, 0.6106], ["Zr", 0.7108, 0.4601, 0.6862], ["O", 0.5048, 0.9913, 0.6121], ["Zr", 0.3407, 0.3016, 0.6443], ["O", 0.5558, 0.3989, 0.6593], ["Zr", 0.1969, 0.6975, 0.9416], ["O", 0.2017, 0.3317, 0.6131], ["O", 0.5675, 0.8085, 0.9051], ["Zr", 0.5186, 0.2085, 0.8364], ["O", 0.0773, 0.9345, 0.8374], ["O", 0.2855, 0.6771, 0.8003], ["O", 0.2468, 0.3855, 0.8702], ["O", 0.2423, 0.8769, 0.7646], ["P", 0.2569, 0.5826, 0.8259], ["O", 0.8347, 0.6554, 0.9654], ["O", 0.6547, 0.8538, 0.966], ["O", 0.3146, 0.1021, 0.8101], ["Zr", 0.2698, 0.0702, 0.7576], ["P", 0.8447, 0.4692, 0.8116], ["O", 0.7317, 0.8008, 0.866], ["P", 0.7937, 0.3174, 0.8899], ["O", 0.6429, 0.807, 0.6108], ["O", 0.5115, 0.6929, 0.6553], ["O", 0.4947, 0.5785, 0.8791], ["O", 0.9597, 0.473, 0.6129], ["Zr", 0.1264, 0.662, 0.7701], ["O", 0.834, 0.9833, 0.923], ["O", 0.7944, 0.8546, 0.7431], ["O", 0.937, 0.3434, 0.8749], ["P", 0.1516, 0.0552, 0.8157], ["O", 0.5036, 0.537, 0.6122], ["O", 0.7827, 0.2226, 0.9157], ["O", 0.1085, 0.5226, 0.9145], ["O", 0.1297, 0.8331, 0.6118], ["O", 0.0745, 0.1922, 0.9255], ["P", 0.3947, 0.4611, 0.8571], ["O", 0.0162, 0.7417, 0.88], ["O", 0.1134, 0.4624, 0.7641], ["O", 0.3933, 0.5552, 0.8309], ["P", 0.5016, 0.2828, 0.7266], ["O", 0.8552, 0.3363, 0.7981], ["P", 0.1418, 0.3581, 0.7468], ["O", 0.5228, 0.5103, 0.9649], ["O", 0.0912, 0.0167, 0.7319], ["O", 0.859, 0.9233, 0.6941], ["O", 0.3318, 0.1687, 0.9664], ["O", 0.3353, 0.6825, 0.9654], ["Zr", 0.0747, 0.9681, 0.6891], ["O", 0.9568, 0.5733, 0.6836], ["O", 0.5145, 0.4219, 0.7146], ["O", 0.9298, 0.5261, 0.8386], ["Zr", 0.0563, 0.5909, 0.8758], ["O", 0.543, 0.3441, 0.9164], ["O", 0.6832, 0.4065, 0.817], ["Zr", 0.657, 0.9838, 0.9361], ["O", 0.2451, 0.6569, 0.8525], ["O", 0.1588, 0.3578, 0.967], ["P", 0.7741, 0.1668, 0.8044], ["O", 0.0742, 0.0016, 0.7866], ["O", 0.7771, 0.666, 0.7053], ["P", 0.6281, 0.7241, 0.8906], ["O", 0.2282, 0.6491, 0.6904], ["O", 0.3016, 0.4326, 0.6678], ["O", 0.1245, 0.4342, 0.8233], ["O", 0.0294, 0.9335, 0.9162], ["O", 0.5169, 0.0217, 0.9647], ["O", 0.3659, 0.6703, 0.6113], ["Zr", 0.3791, 0.5841, 0.6938], ["O", 0.2647, 0.4507, 0.7266], ["O", 0.834, 0.4696, 0.8999], ["O", 0.6881, 0.3407, 0.6099]]}, "structure_after_r2scan": {"lattice_angstrom": [[9.228, 5.328, 0.0], [-9.228, 5.328, 0.0], [0.0, 0.0, 47.464]], "sites_fractional": [["Si", 0.9944, 0.4938, 0.5783], ["Si", 0.1658, 0.8349, 0.5766], ["Si", 0.0004, 0.9976, 0.5762], ["Si", 0.1718, 0.3294, 0.58], ["Si", 0.3367, 0.6668, 0.5765], ["Si", 0.3336, 0.1637, 0.5781], ["Si", 0.4989, 0.5025, 0.5767], ["Si", 0.6614, 0.8312, 0.5764], ["Si", 0.4992, 0.9975, 0.5796], ["Si", 0.6652, 0.3309, 0.5754], ["Si", 0.8345, 0.6674, 0.5748], ["Si", 0.8293, 0.17, 0.5779], ["C", 0.1648, 0.6641, 0.5667], ["C", 0.3324, 0.9981, 0.5644], ["C", 0.1659, 0.1634, 0.5643], ["C", 0.332, 0.4984, 0.5639], ["C", 0.4988, 0.8319, 0.563], ["C", 0.4996, 0.3351, 0.5649], ["C", 0.6672, 0.6667, 0.5637], ["C", 0.8316, 0.0009, 0.5665], ["C", 0.6651, 0.1657, 0.5633], ["C", 0.8334, 0.5, 0.5635], ["C", 0.9998, 0.8329, 0.5622], ["C", 0.0024, 0.332, 0.5656], ["Si", 0.1664, 0.6659, 0.5249], ["Si", 0.3331, 0.9996, 0.5248], ["Si", 0.1665, 0.1659, 0.5247], ["Si", 0.3329, 0.4993, 0.5244], ["Si", 0.4998, 0.8333, 0.5241], ["Si", 0.4996, 0.3336, 0.5245], ["Si", 0.6661, 0.6663, 0.5239], ["Si", 0.8327, 0.0007, 0.5248], ["Si", 0.6661, 0.1659, 0.5243], ["Si", 0.8336, 0.4998, 0.5239], ["Si", 0.0007, 0.8339, 0.5234], ["Si", 0.0008, 0.3331, 0.5251], ["C", 0.1667, 0.5, 0.5112], ["C", 0.3333, 0.8333, 0.5112], ["C", 0.1667, 1.0, 0.5112], ["C", 0.3333, 0.3333, 0.5112], ["C", 0.5, 0.6667, 0.5112], ["C", 0.5, 0.1667, 0.5112], ["C", 0.6667, 0.5, 0.5112], ["C", 0.8333, 0.8333, 0.5112], ["C", 0.6667, 1.0, 0.5112], ["C", 0.8333, 0.3333, 0.5112], ["C", 0.0, 0.6667, 0.5112], ["C", 0.0, 0.1667, 0.5112], ["Si", 0.1667, 0.5, 0.4713], ["Si", 0.3333, 0.8333, 0.4713], ["Si", 0.1667, 1.0, 0.4713], ["Si", 0.3333, 0.3333, 0.4713], ["Si", 0.5, 0.6667, 0.4713], ["Si", 0.5, 0.1667, 0.4713], ["Si", 0.6667, 0.5, 0.4713], ["Si", 0.8333, 0.8333, 0.4713], ["Si", 0.6667, 1.0, 0.4713], ["Si", 0.8333, 0.3333, 0.4713], ["Si", 0.0, 0.6667, 0.4713], ["Si", 0.0, 0.1667, 0.4713], ["C", 0.1667, 0.6667, 0.458], ["C", 0.3333, 0.0, 0.458], ["C", 0.1667, 0.1667, 0.458], ["C", 0.3333, 0.5, 0.458], ["C", 0.5, 0.8333, 0.458], ["C", 0.5, 0.3333, 0.458], ["C", 0.6667, 0.6667, 0.458], ["C", 0.8333, 0.0, 0.458], ["C", 0.6667, 0.1667, 0.458], ["C", 0.8333, 0.5, 0.458], ["C", 0.0, 0.8333, 0.458], ["C", 0.0, 0.3333, 0.458], ["Si", 0.1667, 0.6667, 0.4182], ["Si", 0.3333, 0.0, 0.4182], ["Si", 0.1667, 0.1667, 0.4182], ["Si", 0.3333, 0.5, 0.4182], ["Si", 0.5, 0.8333, 0.4182], ["Si", 0.5, 0.3333, 0.4182], ["Si", 0.6667, 0.6667, 0.4182], ["Si", 0.8333, 0.0, 0.4182], ["Si", 0.6667, 0.1667, 0.4182], ["Si", 0.8333, 0.5, 0.4182], ["Si", 0.0, 0.8333, 0.4182], ["Si", 0.0, 0.3333, 0.4182], ["C", 1.0, 0.5, 0.4051], ["C", 0.1667, 0.8333, 0.4051], ["C", 0.0, 0.0, 0.4051], ["C", 0.1667, 0.3333, 0.4051], ["C", 0.3333, 0.6667, 0.4051], ["C", 0.3333, 0.1667, 0.4051], ["C", 0.5, 0.5, 0.4051], ["C", 0.6667, 0.8333, 0.4051], ["C", 0.5, 1.0, 0.4051], ["C", 0.6667, 0.3333, 0.4051], ["C", 0.8333, 0.6667, 0.4051], ["C", 0.8333, 0.1667, 0.4051], ["Si", 1.0, 0.5, 0.3652], ["Si", 0.1667, 0.8333, 0.3652], ["Si", 0.0, 0.0, 0.3652], ["Si", 0.1667, 0.3333, 0.3652], ["Si", 0.3333, 0.6667, 0.3652], ["Si", 0.3333, 0.1667, 0.3652], ["Si", 0.5, 0.5, 0.3652], ["Si", 0.6667, 0.8333, 0.3652], ["Si", 0.5, 1.0, 0.3652], ["Si", 0.6667, 0.3333, 0.3652], ["Si", 0.8333, 0.6667, 0.3652], ["Si", 0.8333, 0.1667, 0.3652], ["C", 0.1667, 0.6667, 0.3519], ["C", 0.3333, 0.0, 0.3519], ["C", 0.1667, 0.1667, 0.3519], ["C", 0.3333, 0.5, 0.3519], ["C", 0.5, 0.8333, 0.3519], ["C", 0.5, 0.3333, 0.3519], ["C", 0.6667, 0.6667, 0.3519], ["C", 0.8333, 0.0, 0.3519], ["C", 0.6667, 0.1667, 0.3519], ["C", 0.8333, 0.5, 0.3519], ["C", 0.0, 0.8333, 0.3519], ["C", 0.0, 0.3333, 0.3519], ["H", 0.1667, 0.6667, 0.3293], ["H", 0.3333, 0.0, 0.3293], ["H", 0.1667, 0.1667, 0.3293], ["H", 0.3333, 0.5, 0.3293], ["H", 0.5, 0.8333, 0.3293], ["H", 0.5, 0.3333, 0.3293], ["H", 0.6667, 0.6667, 0.3293], ["H", 0.8333, 0.0, 0.3293], ["H", 0.6667, 0.1667, 0.3293], ["H", 0.8333, 0.5, 0.3293], ["H", 0.0, 0.8333, 0.3293], ["H", 0.0, 0.3333, 0.3293], ["Si", 0.001, 0.5008, 0.0005], ["Si", 0.1673, 0.835, 0.0002], ["Si", 0.999, 0.0006, 0.9999], ["Si", 0.1674, 0.3378, 0.0006], ["Si", 0.3351, 0.6698, 0.0003], ["Si", 0.3329, 0.1683, 0.0005], ["Si", 0.503, 0.5023, 0.9995], ["Si", 0.6647, 0.8341, 0.0005], ["Si", 0.5029, 0.003, 0.0001], ["Si", 0.6658, 0.3337, 0.0001], ["Si", 0.8346, 0.6664, 0.9995], ["Si", 0.8343, 0.1673, 0.0005], ["C", 0.1671, 0.6678, 0.0135], ["C", 0.3346, 0.0014, 0.013], ["C", 0.1655, 0.1681, 0.0126], ["C", 0.3363, 0.503, 0.0127], ["C", 0.4996, 0.8355, 0.0136], ["C", 0.4999, 0.3348, 0.0134], ["C", 0.6686, 0.669, 0.0129], ["C", 0.8335, 0.0004, 0.0132], ["C", 0.6682, 0.1685, 0.0132], ["C", 0.8338, 0.4998, 0.0131], ["C", 0.0005, 0.835, 0.0126], ["C", 0.9995, 0.3342, 0.0138], ["Si", 0.1667, 0.6667, 0.0531], ["Si", 0.3337, 0.9999, 0.0529], ["Si", 0.1662, 0.1667, 0.0528], ["Si", 0.3342, 0.5007, 0.0528], ["Si", 0.4995, 0.8336, 0.0531], ["Si", 0.5, 0.3337, 0.053], ["Si", 0.667, 0.6669, 0.0527], ["Si", 0.8335, 0.9999, 0.053], ["Si", 0.6669, 0.1671, 0.053], ["Si", 0.8332, 0.4996, 0.0529], ["Si", 0.9997, 0.8334, 0.0528], ["Si", 0.9995, 0.3334, 0.0533], ["C", 0.1667, 0.5, 0.0662], ["C", 0.3333, 0.8333, 0.0662], ["C", 0.1667, 1.0, 0.0662], ["C", 0.3333, 0.3333, 0.0662], ["C", 0.5, 0.6667, 0.0662], ["C", 0.5, 0.1667, 0.0662], ["C", 0.6667, 0.5, 0.0662], ["C", 0.8333, 0.8333, 0.0662], ["C", 0.6667, 1.0, 0.0662], ["C", 0.8333, 0.3333, 0.0662], ["C", 0.0, 0.6667, 0.0662], ["C", 0.0, 0.1667, 0.0662], ["Si", 0.1667, 0.5, 0.1061], ["Si", 0.3333, 0.8333, 0.1061], ["Si", 0.1667, 1.0, 0.1061], ["Si", 0.3333, 0.3333, 0.1061], ["Si", 0.5, 0.6667, 0.1061], ["Si", 0.5, 0.1667, 0.1061], ["Si", 0.6667, 0.5, 0.1061], ["Si", 0.8333, 0.8333, 0.1061], ["Si", 0.6667, 1.0, 0.1061], ["Si", 0.8333, 0.3333, 0.1061], ["Si", 0.0, 0.6667, 0.1061], ["Si", 0.0, 0.1667, 0.1061], ["C", 0.1667, 0.6667, 0.1194], ["C", 0.3333, 0.0, 0.1194], ["C", 0.1667, 0.1667, 0.1194], ["C", 0.3333, 0.5, 0.1194], ["C", 0.5, 0.8333, 0.1194], ["C", 0.5, 0.3333, 0.1194], ["C", 0.6667, 0.6667, 0.1194], ["C", 0.8333, 0.0, 0.1194], ["C", 0.6667, 0.1667, 0.1194], ["C", 0.8333, 0.5, 0.1194], ["C", 0.0, 0.8333, 0.1194], ["C", 0.0, 0.3333, 0.1194], ["Si", 0.1667, 0.6667, 0.1592], ["Si", 0.3333, 0.0, 0.1592], ["Si", 0.1667, 0.1667, 0.1592], ["Si", 0.3333, 0.5, 0.1592], ["Si", 0.5, 0.8333, 0.1592], ["Si", 0.5, 0.3333, 0.1592], ["Si", 0.6667, 0.6667, 0.1592], ["Si", 0.8333, 0.0, 0.1592], ["Si", 0.6667, 0.1667, 0.1592], ["Si", 0.8333, 0.5, 0.1592], ["Si", 0.0, 0.8333, 0.1592], ["Si", 0.0, 0.3333, 0.1592], ["C", 1.0, 0.5, 0.1723], ["C", 0.1667, 0.8333, 0.1723], ["C", 0.0, 0.0, 0.1723], ["C", 0.1667, 0.3333, 0.1723], ["C", 0.3333, 0.6667, 0.1723], ["C", 0.3333, 0.1667, 0.1723], ["C", 0.5, 0.5, 0.1723], ["C", 0.6667, 0.8333, 0.1723], ["C", 0.5, 1.0, 0.1723], ["C", 0.6667, 0.3333, 0.1723], ["C", 0.8333, 0.6667, 0.1723], ["C", 0.8333, 0.1667, 0.1723], ["Si", 1.0, 0.5, 0.2122], ["Si", 0.1667, 0.8333, 0.2122], ["Si", 0.0, 0.0, 0.2122], ["Si", 0.1667, 0.3333, 0.2122], ["Si", 0.3333, 0.6667, 0.2122], ["Si", 0.3333, 0.1667, 0.2122], ["Si", 0.5, 0.5, 0.2122], ["Si", 0.6667, 0.8333, 0.2122], ["Si", 0.5, 1.0, 0.2122], ["Si", 0.6667, 0.3333, 0.2122], ["Si", 0.8333, 0.6667, 0.2122], ["Si", 0.8333, 0.1667, 0.2122], ["C", 0.1667, 0.6667, 0.2255], ["C", 0.3333, 0.0, 0.2255], ["C", 0.1667, 0.1667, 0.2255], ["C", 0.3333, 0.5, 0.2255], ["C", 0.5, 0.8333, 0.2255], ["C", 0.5, 0.3333, 0.2255], ["C", 0.6667, 0.6667, 0.2255], ["C", 0.8333, 0.0, 0.2255], ["C", 0.6667, 0.1667, 0.2255], ["C", 0.8333, 0.5, 0.2255], ["C", 0.0, 0.8333, 0.2255], ["C", 0.0, 0.3333, 0.2255], ["H", 0.1667, 0.6667, 0.248], ["H", 0.3333, 0.0, 0.248], ["H", 0.1667, 0.1667, 0.248], ["H", 0.3333, 0.5, 0.248], ["H", 0.5, 0.8333, 0.248], ["H", 0.5, 0.3333, 0.248], ["H", 0.6667, 0.6667, 0.248], ["H", 0.8333, 0.0, 0.248], ["H", 0.6667, 0.1667, 0.248], ["H", 0.8333, 0.5, 0.248], ["H", 0.0, 0.8333, 0.248], ["H", 0.0, 0.3333, 0.248], ["O", 0.1338, 0.1601, 0.8244], ["O", 0.2607, 0.7911, 0.902], ["P", 0.8127, 0.3296, 0.6252], ["Zr", 0.4679, 0.162, 0.9388], ["Zr", 0.9427, 0.0255, 0.7565], ["O", 0.6598, 0.2244, 0.8692], ["O", 0.6541, 0.3315, 0.9653], ["O", 0.6253, 0.2351, 0.712], ["O", 0.132, 0.8035, 0.6979], ["O", 0.3863, 0.9919, 0.8631], ["O", 0.8389, 0.167, 0.9656], ["O", 0.0618, 0.6011, 0.7321], ["O", 0.994, 0.0557, 0.8743], ["O", 0.7182, 0.6695, 0.9086], ["O", 0.167, 0.8263, 0.9657], ["Zr", 0.0325, 0.2211, 0.853], ["O", 0.8557, 0.6898, 0.61], ["O", 0.7916, 0.0559, 0.7825], ["Zr", 0.9331, 0.8521, 0.8766], ["O", 0.4509, 0.3389, 0.8501], ["O", 0.7882, 0.3264, 0.6558], ["O", 0.5021, 0.0021, 0.9109], ["O", 0.5759, 0.7167, 0.7094], ["Zr", 0.0069, 0.3205, 0.9402], ["P", 0.7362, 0.7629, 0.7129], ["O", 0.3434, 0.1716, 0.6116], ["O", 0.9956, 0.2122, 0.7353], ["O", 0.6055, 0.0885, 0.8129], ["O", 0.9787, 0.8145, 0.6538], ["P", 0.3581, 0.9534, 0.8944], ["P", 0.5002, 0.6727, 0.6245], ["O", 0.8329, 0.1143, 0.8335], ["O", 0.3438, 0.1008, 0.7177], ["P", 0.9909, 0.8253, 0.6228], ["O", 0.0137, 0.5022, 0.9653], ["O", 0.1886, 0.1137, 0.6673], ["O", 0.3043, 0.0462, 0.9087], ["O", 0.9928, 0.9956, 0.9649], ["P", 0.9834, 0.0153, 0.9327], ["O", 0.1852, 0.2275, 0.7642], ["Zr", 0.6676, 0.5095, 0.9403], ["O", 0.4787, 0.199, 0.7591], ["P", 0.0808, 0.641, 0.7003], ["O", 0.9172, 0.5499, 0.79], ["O", 0.8243, 0.1988, 0.6129], ["O", 0.9937, 0.9641, 0.6112], ["Zr", 0.6927, 0.4251, 0.6875], ["O", 0.5045, 0.9901, 0.612], ["Zr", 0.3268, 0.2832, 0.6443], ["O", 0.5402, 0.3793, 0.661], ["Zr", 0.1865, 0.685, 0.9424], ["O", 0.1967, 0.3235, 0.6131], ["O", 0.5572, 0.7827, 0.9062], ["Zr", 0.5086, 0.1785, 0.8367], ["O", 0.0626, 0.9033, 0.8385], ["O", 0.2784, 0.6508, 0.8031], ["O", 0.2418, 0.3534, 0.8722], ["O", 0.2267, 0.8405, 0.7661], ["P", 0.2504, 0.5548, 0.8284], ["O", 0.8308, 0.65, 0.9654], ["O", 0.6522, 0.8433, 0.9666], ["O", 0.3016, 0.0714, 0.8113], ["Zr", 0.2577, 0.0353, 0.7587], ["P", 0.8363, 0.4326, 0.8123], ["O", 0.7145, 0.7816, 0.8649], ["P", 0.7826, 0.2912, 0.8906], ["O", 0.6387, 0.8019, 0.6114], ["O", 0.5029, 0.6823, 0.6555], ["O", 0.489, 0.5503, 0.8814], ["O", 0.9559, 0.4668, 0.6133], ["Zr", 0.1212, 0.627, 0.7717], ["O", 0.8279, 0.9698, 0.9234], ["O", 0.7817, 0.8273, 0.7436], ["O", 0.9287, 0.3111, 0.8781], ["P", 0.1385, 0.0241, 0.8171], ["O", 0.5006, 0.532, 0.6125], ["O", 0.7628, 0.2005, 0.9175], ["O", 0.102, 0.5076, 0.9152], ["O", 0.1296, 0.8275, 0.6115], ["O", 0.0694, 0.1766, 0.9255], ["P", 0.3894, 0.4328, 0.8591], ["O", 0.0028, 0.7138, 0.8809], ["O", 0.127, 0.4351, 0.7662], ["O", 0.3879, 0.529, 0.8333], ["P", 0.4941, 0.2317, 0.7268], ["O", 0.847, 0.2992, 0.7994], ["P", 0.1475, 0.3295, 0.7475], ["O", 0.5188, 0.5063, 0.9651], ["O", 0.0758, 0.9826, 0.7333], ["O", 0.8478, 0.8924, 0.6946], ["O", 0.3342, 0.1655, 0.9663], ["O", 0.3327, 0.6792, 0.9654], ["Zr", 0.0669, 0.948, 0.6899], ["O", 0.9378, 0.5459, 0.6861], ["O", 0.5165, 0.3797, 0.7185], ["O", 0.9189, 0.4874, 0.8397], ["Zr", 0.0441, 0.5635, 0.8767], ["O", 0.541, 0.3357, 0.9169], ["O", 0.6747, 0.3726, 0.8168], ["Zr", 0.648, 0.9655, 0.9363], ["O", 0.2371, 0.627, 0.8552], ["O", 0.1581, 0.3516, 0.9668], ["P", 0.7639, 0.1303, 0.8068], ["O", 0.0623, 0.9705, 0.7878], ["O", 0.7577, 0.6338, 0.7066], ["P", 0.6198, 0.7038, 0.8903], ["O", 0.21, 0.6247, 0.6902], ["O", 0.2902, 0.4192, 0.667], ["O", 0.1194, 0.4056, 0.8256], ["O", 0.0201, 0.9131, 0.9174], ["O", 0.5179, 0.0162, 0.965], ["O", 0.3628, 0.6661, 0.6115], ["Zr", 0.3656, 0.5689, 0.6928], ["O", 0.2587, 0.4212, 0.7252], ["O", 0.8251, 0.4455, 0.8991], ["O", 0.6857, 0.3362, 0.61]]}, "definitions": "The barrier for holes is the channel's valence edge less the insulator's, and that for electrons is the insulator's conduction edge less the channel's. By our own rule, the glass's valence edge passes over one filled level for every 20 anions, which in oxides usually puts it 0.2 to 0.7 eV under the highest, and with nitrogen can put it further. Its conduction edge passes over up to as many empty levels that are spread over fewer than ten atoms.", "run_times": ["r²SCAN and HSE06 on the channel's crystal (8 atoms): 8 s on 16 vCPUs (Intel Xeon).", "melt, quench and vibrations of the glass with PET-MAD, 6 runs (104 atoms): 822 to 900 s each on 4 vCPUs (Intel Xeon).", "r²SCAN relaxation of the glass in the DFT code, 6 runs (104 atoms): 122 to 902 s each on 16 vCPUs (AMD EPYC, Intel Xeon).", "levels of the glass in the DFT code, once with HSE06 and twice with dielectric-dependent PBE0, 6 runs (104 atoms): 188 to 591 s each on 16 vCPUs (AMD EPYC, Intel Xeon).", "melt and quench of the insulator on the channel with PET-MAD, 10 runs (284 atoms): 735 to 1,590 s each on 16 vCPUs (AMD EPYC, Intel Xeon).", "r²SCAN relaxation of the stack in the DFT code, 10 runs (380 atoms): 234 to 702 s each on 16 vCPUs (AMD EPYC, Intel Xeon)."]}